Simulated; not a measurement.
{"formula": "Sr5Ge7", "space_group": "P-62m", "property": "plasma frequency and Fermi velocity", "method": {"name": "r²SCAN", "program": "The DFT code and BoltzTraP2 26.3.1", "known_error": "In our tests on 28 metals, its plasma frequencies missed the measured ones by 13% in the median and were mostly too high, most of all in the magnets Fe and FeSn, at 1.7 and 2.6 times the measured."}, "notes": ["BoltzTraP2 interpolated the bands from 72 irreducible k-points. The sums over the Fermi surface are at 300 K, without spin–orbit coupling. The plasma frequency is Drude's, unscreened. All electrons are taken to have one mean free path λ, which isn't calculated. Correlations that make electrons heavier are left out."], "values": {"plasma_frequency_eV": 2.4, "rms_fermi_velocity_1e5_m_per_s": 4.42, "resistivity_times_mean_free_path_1e-16_ohm_m2": 39.4, "lowest_plasma_frequency_eV": 1.15, "highest_plasma_frequency_eV": 3.82, "resistivity_times_mean_free_path_along_best_axis_1e-16_ohm_m2": 16.3, "resistivity_times_mean_free_path_along_worst_axis_1e-16_ohm_m2": 134}, "structure": {"cell": {"a": 9.447, "c": 4.257}, "sites": [["Sr", "2c", "1/3", "2/3", 0], ["Sr", "3g", 0.2496, 0, 0.5], ["Ge", "1a", 0, 0, 0], ["Ge", "3f", 0.7259, 0, 0], ["Ge", "3g", 0.5756, 0, 0.5]], "relaxed_in": "r²SCAN", "starting_structure": "a calculated one, made by putting other elements into a structure from the Materials Project or the Crystallography Open Database and relaxing it with the learned potential PET-OMat"}, "ground_state": {"method": "r²SCAN", "program": "dft", "energy_above_hull_meV_per_atom": 46, "magnetic_order": "none"}, "notes_on_the_results": {"notes": ["The plasma frequency is 1.15 eV in the ab plane and 3.82 along c, with a root mean square of 2.40. On their own k-mesh, these sums have 0.31 states per eV and atom at the Fermi level.", "The resistivity times λ is 134 × 10⁻¹⁶ Ω m² in the ab plane and 16.3 along c, with a harmonic mean of 39.4."]}, "run_times": {"this_property": ["r²SCAN single point with band energies (12 atoms, 225 k-points, bands at 30 k-points): 32 s on 4 vCPUs (AMD EPYC).", "r²SCAN single point with band energies, 2 runs (12 atoms, 225 k-points): 18 s (bands at 72 k-points) and 36 s (bands at 320 k-points) on 16 vCPUs (AMD EPYC).", "BoltzTraP2, band interpolation and Boltzmann transport, 2 runs (12 atoms, 7 bands): 3 s (30 irreducible k-points) and 4 s (72 irreducible k-points) on 4 vCPUs (AMD EPYC).", "Together these used 17 vCPU-minutes."]}}